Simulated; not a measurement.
{"formula": "NiAl", "space_group": "Pm-3m", "property": "relaxed structure and ground state", "method": {"name": "r²SCAN", "program": "ABINIT 10.8.3", "in_general": "The crystal is relaxed with density functional theory in ABINIT, a plane-wave PAW code, using r²SCAN, a meta-GGA functional, with spin. DFT starts from a learned potential's guess (PET-MAD or PET-OMat) where that lies near the starting structure, and from the starting structure too where the guess goes far. A few collinear magnetic orders are tried wherever a moment survives, and the relaxation keeps the starting symmetry unless such an order lowers it. All this is at 0 K, for perfectly ordered crystals, without zero-point energy, spin–orbit coupling, a Hubbard U or long-range dispersion forces. ABINIT's PAW files are the JTH set, which was made with PBE."}, "values": {"volume_Å3_per_atom": 11.8, "density_g_per_cm3": 6.03, "formation_energy_eV_per_atom": -0.671, "band_gap_eV": 0.0, "magnetic_order": "none"}, "structure": {"cell": {"a": 2.868}, "sites": [["Ni", "1a", 0, 0, 0], ["Al", "1b", 0.5, 0.5, 0.5]], "relaxed_in": "r²SCAN", "starting_structure": "a measured one from the Crystallography Open Database", "before_relaxation": {"space_group": "Pm-3m", "cell": {"a": 2.881}, "sites": [["Ni", "1a", 0, 0, 0], ["Al", "1b", 0.5, 0.5, 0.5]]}}, "measured": ["Measured at an unlisted temperature: a = 2.881 Å (Wyckoff, Crystal Structures, volume 1, 1963; COD 9008802). The relaxed volume is 1.4% smaller."], "notes_on_the_results": {"notes": ["Relaxed NiAl: space group Pm-3m, 2 atoms in the primitive cell, 11.80 Å³ per atom, 6.03 g/cm³", "Neighbours: Ni has 8 Al at 2.48 Å and 6 Ni at 2.87 Å. Al has 8 Ni at 2.48 Å and 6 Al at 2.87 Å.", "Formation energy: −0.671 eV per atom, from ferromagnetic fcc Ni (space group Fm-3m) and fcc Al (space group Fm-3m).", "Magnetism: no moments. No lower state came from starting with parallel spins. The first, coarse run had moments, which died in the relaxation.", "Band gap (r²SCAN): none, so it is a metal. The density of states at the Fermi level, averaged over about 0.1 eV, is 0.39 per eV per atom."]}, "run_times": {"this_calculation": ["ABINIT, r²SCAN single point, 4 runs (2 atoms, light settings): from 27 s (13×13×13 k-mesh) to 70 s (13×13×13 k-mesh, spin-polarised) on 16 vCPUs (AMD EPYC), summing to 3.3 min.", "The learned potential PET-OMat, finite-difference Hessian to precondition DFT's relaxation, 3 runs (2 atoms): 9 to 12 s each on 4 vCPUs (Intel Xeon), summing to 32 s.", "ABINIT, r²SCAN relaxation, 3 runs (2 atoms, 2 steps): from 65 s (4,394 k-points) to 1.8 min (2,048 k-points, spin-polarised) on 16 vCPUs (AMD EPYC), summing to 4.5 min.", "ABINIT, r²SCAN single point with band energies (2 atoms, 2,048 k-points, bands at 176 k-points): 44 s on 16 vCPUs (AMD EPYC).", "Together these used 2.3 vCPU-hours."]}}